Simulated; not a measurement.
{"formula": "KInGa2I4", "space_group": "P2/m", "property": "orbital make-up of the electronic states", "method": {"name": "r²SCAN+rVV10, with Löwdin's projections of the states", "program": "our DFT code", "known_error": "In our tests on 61 crystals, our DFT code and VASP agreed within 0.05 eV on a centre and 1 point on a share nine times in ten, but another choice of orbitals often changes a share by 10 to 60% of itself, and typically moves a centre by 0.1 eV, or by 0.3 for an early metal's d and 0.7 for a metal's p."}, "notes": ["Our DFT code projects the states on free atoms' orbitals, made orthogonal by Löwdin's method, and our own script averages over energy, so counts and shares are approximate.", "A shell's centre is the mean energy of the middle 80% of its filled states, over all its element's atoms, and its marks are the means around their 10% and 90% points. Its count includes its share of the bonds, so a formally empty shell has one too.", "Energies are from the valence-band top, and states are counted down to −17 eV. A shell may have gaps between its marks, so its centre is a mean and needn't be a level. Weight in a distant band can pull a mark far out, and the centre too.", "The shares of the highest filled and the lowest empty state are means over any states that are degenerate with them. Those within 0.3 eV can differ, since a flatter band nearby can outweigh that state.", "The rest of the states lies in shells that aren't named, such as most elements' outer s, or in no orbital, as between the atoms. Most metals' empty p shells aren't projected on, so their neighbours' counts and shares take in part of that weight.", "These states are calculated without spin–orbit coupling, which would split I 5p and In 5p.", "The remaining notes are on the crystal's structure and ground state.", "The gap of a halide in r²SCAN+rVV10 is typically 25 to 35% too narrow, by our tests."], "structure": {"cell": {"a": 8.216, "b": 4.74, "c": 8.307, "beta": 109.22}, "sites": [["K", "1a", 0, 0, 0], ["In", "1e", 0.5, 0.5, 0], ["Ga", "1f", 0, 0.5, 0.5], ["Ga", "1g", 0.5, 0, 0.5], ["I", "2m", 0.2444, 0, 0.7332], ["I", "2n", 0.2558, 0.5, 0.2671]], "relaxed_in": "r²SCAN+rVV10", "starting_structure": "a calculated one from the Alexandria database"}, "values": {"filled_shells": {"K 3p": {"electrons_per_atom": 6.0, "centre_eV": -14.21, "lower_mark_eV": -14.3, "upper_mark_eV": -14.0}, "In 5s": {"electrons_per_atom": 1.9, "centre_eV": -3.38, "lower_mark_eV": -5.2, "upper_mark_eV": -0.7}, "In 5p": {"electrons_per_atom": 1.0, "centre_eV": null, "lower_mark_eV": null, "upper_mark_eV": -1.6}, "Ga 4s": {"electrons_per_atom": 2.0, "centre_eV": -4.15, "lower_mark_eV": -5.7, "upper_mark_eV": -1.1}, "Ga 4p": {"electrons_per_atom": 1.1, "centre_eV": null, "lower_mark_eV": null, "upper_mark_eV": -2.1}, "I 5p": {"electrons_per_atom": 5.3, "centre_eV": -2.71, "lower_mark_eV": -4.5, "upper_mark_eV": -1.4}}, "shares_within_0.3_eV_of_the_valence_band_top_percent": {"I 5p": 50, "In 5s": 25, "Ga 4s": 19, "Ga 4p": 3, "In 5p": 2, "the rest": 2}, "shares_within_0.3_eV_of_the_conduction_band_bottom_percent": {"Ga 4p": 41, "In 5p": 40, "I 5p": 3, "the rest": 15}, "shares_of_the_highest_filled_state_percent": {"I 5p": 53, "In 5s": 25, "Ga 4s": 20, "the rest": 1}, "shares_of_the_lowest_empty_state_percent": {"In 5p": 46, "Ga 4p": 38, "I 5p": 1, "the rest": 16}}, "ground_state": {"method": "r²SCAN+rVV10", "program": "our DFT code", "energy_above_hull_meV_per_atom": 118, "magnetic_order": "none"}, "notes_on_the_results": {"notes": ["Part of In 5p lies far down, among the s bands, which pull its lower mark down to −12.9 eV, and can pull its centre too, which comes out at −4.15 eV, so neither is given as a value.", "Part of Ga 4p lies far down, among the s bands, which pull its lower mark down to −12.9 eV, and can pull its centre too, which comes out at −4.31 eV, so neither is given as a value.", "The highest energy at which K 3p holds most of the states is −14.15 eV, and the next band begins 0.90 eV above that."]}, "run_times": {"this_property": ["Our DFT code, r²SCAN+rVV10 single point with density of states (8 atoms, 96 k-points, 588-point k-mesh for the density of states): 46 s on 16 vCPUs (Intel Xeon)."]}}